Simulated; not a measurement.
{"property": "capture of carriers at a defect's level", "host": "monoclinic HfO₂", "formula": "HfO2", "space_group": "P2_1/c", "defect": "S on a site of O next to Y on a site of Hf", "symbol": "S_O–Y_Hf", "level": "(+3/+2)", "lies_on": "site 2 of O's 2 kinds (3 Hf at a mean 2.08 Å in the crystal)", "method": "Every value is calculated by DFT, and not measured, in our plane-wave PAW DFT code. Each is under its method's name: the screened hybrid HSE06; DD-r²SCAN, which is r²SCAN with a share of 1/ε∞ = 0.22 of unscreened exact exchange; the middle-range hybrid HISS; or plain r²SCAN, whose gap is too narrow. The cell has 144 sites, on r²SCAN's lattice, with one mean-value k-point and smooth cutoffs centred on 510 eV (HSE06 and HISS) and 540 eV (DD-r²SCAN and r²SCAN). Each charge's start came from a search of many sites, shapes and spins in r²SCAN and HSE06, on an earlier build. HSE06 relaxed those starts. To find two states that a downhill path joins, one charge's structure is then given the other charge and relaxed. Each method relaxed both states at those spins, and followed each along the line through the minima, with closed shells kept unpolarised. Lower electronic states were searched for at both minima's structures, and not at the other points. The points take a looser SCF tolerance than the default, which moved a test's energy by under 0.2 meV. Where the carrier leaves its orbital on the defect, the difference of the two curves is extended as a straight line. Levels have Kumagai and Oba's correction (Phys. Rev. B 89, 195205), and count from that method's own band edges. The ions beyond the cell are added, as a second vibration that a point charge displaces, to the relaxation energies, Huang–Rhys factors, light, barriers and cross-sections. Cross-sections follow Alkauskas, Yan and Van de Walle (Phys. Rev. B 90, 075202), on each method's anharmonic curves. All take HSE06's electron–phonon coupling with the bands within 26 meV of the edge, uncorrected for the cell's charge, and a point charge's Sommerfeld factor at HSE06's harmonic mean mass. That analysis is by our own code. There is no spin–orbit coupling, dispersion term, vibrational entropy or narrowing of the gap by vibrations.", "lab_check": {"result": "This kind missed most of the marks that were set before it was compared with measurements. Only its levels passed. The figures are HSE06's, mostly for Si, Ge and GaN, and no gate oxide or silicon nitride was checked.", "levels": "Passed in HSE06 and DD-r²SCAN, and missed in the other two. 55 of 57 were found, and missed by 0.13 eV on average (10% of the gap), and by up to 0.67. DD-r²SCAN's missed by 0.13, HISS's by 0.18 and r²SCAN's by 0.28. Differences within a host missed by 0.14 eV, which is 90% of their mean size, though those over 0.2 eV had the right sign in 93% of pairs. The only three in oxides (Ga₂O₃ and ZnO) were all about 0.4 eV too shallow (34 to 71% of their depth). HSE06's gaps of GaN and AlN are 8% too narrow, and the other hybrids' 5 to 16% too wide. Oxides' gaps may be further off.", "relaxation_energies": "Missed. 20 were too large by 0.17 eV on average (53% of the measured mean), as an offset and not a factor, and the other hybrids' were larger still. In GaN about 0.07 eV of that comes from how the measured ones are defined. Changes within a host were good to 28%, and those over 0.1 eV had the right sign in 96% of pairs. Ten phonon energies were 37% too low, largely as they leave out the ions beyond the cell.", "light": "Missed. All 16 energies were too low, by 0.45 eV on average (17%; DD-r²SCAN's missed by 12% and HISS's by 11%) and by up to 1.3 in ZnO, though changes over 0.2 eV within a host all had the right sign. Ten widths in GaN were within 11% on average, but their order was unreliable.", "cross_sections": "Missed badly. 30 of 44 got a value. The 16 that release under three times their relaxation energy were off by a median factor of 10, and by up to 10⁵. The other 14 were off by a median factor of about 6,000, and by up to 10¹⁰ or more, nearly all too low, as were all 7 at attractive centres.", "barriers": "Missed. The cross-sections' own had a value for only 11, which missed by 0.02 eV on average, or as much as their size. Of the 16 classical barriers on the curves, 8 were under 0.1 eV, and the rest were 0.12 to 2.3 eV. So a high barrier or a small cross-section here doesn't show that the real capture is slow."}, "known_error": "A random sample, of 69 levels of 25 defects, was repeated in HSE06 in a cell about twice as large, at one k-point. In gaps over 2 eV the levels moved by 0.3% of the gap on average, the relaxation energies by 1.5% of their mean and the barriers by 5% of theirs. In narrower gaps those were 1.3%, 7% and 27%, the last mostly in a few cases. Cross-sections typically moved under twofold, but at worst by over 10⁵ (in Ge). By the later, fuller set of those repeats, about one in nine distances between the minima, and one in seven Huang–Rhys factors, moved by 10% or more. Searching 26 crossings in all coordinates changed their barriers by about 20% of their mean, and lowered 5 by over 0.1 eV. In a small cell, VASP's HSE06 repeated 172 sums of the two relaxation energies to 0.3% of their mean in the wider gaps, and to 0.5% in the narrower. In one more it ended in another electronic state, and was 55% higher. A barrier that rests on an extended curve is rough. Searching 61 defects again, with three times the random moves, found a lower state at 7 of their 183 stable charges (4%).", "definitions": "Q is the mass-weighted distance along the straight line from the higher charge's minimum (x = 0) to the lower's (x = 1). A charge's relaxation energy is its energy at the other's structure above its own minimum. Its phonon energy is from the cell's curvature along Q about that minimum, and its Huang–Rhys factor counts the phonons in its relaxation. A barrier on the curves is the least classical energy at which the two states meet, with the carrier at its band's edge. Tunnelling or a crossing off the line can make a real activation energy far lower, and a repulsive centre's field adds to it. Marcus's is (released − λ)²/4λ, for the mean relaxation energy λ, where the two are within twofold. A capture is inverted if it releases more than the final charge's relaxation energy. Light's energies are vertical ones, between the level and that band's edge. They're given where they lie in the gap and both charges keep the carrier on the defect, and don't show that it glows. A width is at half height, for a Gaussian. It takes one vibration along the line for all those in the cell, and so is narrower than they would give wherever soft and stiff ones both take part. A cross-section is for direct capture by many phonons alone, into one final structure, and is the coefficient over √(3kT/m), with the density-of-states mass. It leaves out capture through excited or hydrogen-like states, other vibrations, Auger capture and light, so a real one can be far larger. The carrier is taken to be in its band, though many oxides trap holes by themselves. A host's atom between the sites, with an empty site beside it, has sometimes just swung aside by about 1 Å, with its bonds whole. A small v is a vacancy.", "notes_with_values_in_HSE06_unless_they_name_another_method": ["In this host HSE06 traps a hole with no defect, about 0.11 eV from its band's edge. So a defect binds one only by as much as its level is deeper than that.", "Some of these results are doubtful; see the notes after them."], "band_gap_eV": {"HSE06": 5.72, "DD-r²SCAN": 6.58, "HISS": 6.58, "r²SCAN": 4.59}, "level_above_valence_band_eV": {"HSE06": 2.28, "DD-r²SCAN": 2.62, "HISS": 2.9, "r²SCAN": 1.31}, "distance_between_the_minima_u½Å": {"HSE06": 5.92, "DD-r²SCAN": 6.16, "HISS": 6.25, "r²SCAN": 5.63}, "longest_move_of_an_atom_Å": {"HSE06": 0.54, "DD-r²SCAN": 0.58, "HISS": 0.6, "r²SCAN": 0.53}, "part_of_each_relaxation_energy_from_ions_beyond_the_cell_eV": 0.28, "states": [{"charge": 3, "net_spin_μB": 0, "structure_in_HSE06": "One S lies between the sites, with 3 O at 1.62 to 2.04 Å, 3 Hf at 2.51 to 3.03 Å and 1 Y at 3.09 Å. One Y lies on a 7-fold site of Hf, with 6 O at 2.10 to 2.29 Å and 1 S at 3.09 Å. A 3-fold site of O is empty, 1.98 Å from the S and 2.30 Å from the Y. Those two atoms are 3.09 Å apart.", "relaxation_energy_eV": {"HSE06": 2.49, "DD-r²SCAN": 2.57, "HISS": 2.88, "r²SCAN": 1.97}, "phonon_energy_meV": {"HSE06": 57, "DD-r²SCAN": 57, "HISS": 60, "r²SCAN": 53}, "Huang_Rhys_factor": {"HSE06": 42.0, "DD-r²SCAN": 43.0, "HISS": 47.0, "r²SCAN": 35.0}}, {"charge": 2, "net_spin_μB": 1, "structure_in_HSE06": "One S lies between the sites, with 2 O at 1.67 to 2.02 Å, 3 Hf at 2.52 to 2.91 Å and 1 Y at 2.89 Å. One Y lies on a 7-fold site of Hf, with 6 O at 2.11 to 2.29 Å and 1 S at 2.89 Å. A 3-fold site of O is empty, 1.50 Å from the S and 2.29 Å from the Y. Those two atoms are 2.89 Å apart.", "relaxation_energy_eV": {"HSE06": 1.75, "DD-r²SCAN": 1.86, "HISS": 1.84, "r²SCAN": 1.82}, "phonon_energy_meV": {"HSE06": 21, "DD-r²SCAN": 22, "HISS": 21, "r²SCAN": 21}, "Huang_Rhys_factor": {"HSE06": 74.0, "DD-r²SCAN": 76.0, "HISS": 76.0, "r²SCAN": 76.0}}], "electron_capture": {"reaction": "S_O–Y_Hf(+3) + e⁻ → S_O–Y_Hf(+2)", "centre": "attractive", "energy_released_eV": {"HSE06": 3.44, "DD-r²SCAN": 3.96, "HISS": 3.68, "r²SCAN": 3.27}, "barrier_on_the_curves_eV": {"DD-r²SCAN": "over 2.5"}, "Marcus's_barrier_eV": {"HSE06": 0.2, "DD-r²SCAN": 0.35, "HISS": 0.18, "r²SCAN": 0.25}, "emitted_light_eV": {"HSE06": 1.68, "DD-r²SCAN": 2.11, "HISS": 1.84, "r²SCAN": 1.45}, "its_width_at_0_K_eV": {"HSE06": 0.46, "DD-r²SCAN": 0.46, "HISS": 0.46, "r²SCAN": 0.47}, "absorbed_light_that_frees_the_carrier_eV": {"DD-r²SCAN": 6.53, "HISS": 6.56}, "doubts_on_the_cross_section": "With the coupling at S_O–Y_Hf(+3) instead, HSE06 gives under 1e-24 cm². An attractive centre often captures much faster through its hydrogen-like states.", "direct_multiphonon_cross_section_at_300_K_cm²": {"HSE06": 1.4e-20, "DD-r²SCAN": 2e-24, "HISS": 6.5e-22, "r²SCAN": 1.4e-18}, "its_range_among_the_hybrids_in_decades": 3.8, "in_HSE06": {"coupling_eV_per_u½Å": 0.065, "coupling_taken_at": "S_O–Y_Hf(+2)", "Sommerfeld_factor_at_300_K": 31.0, "coefficient_at_300_K_cm³_per_s": 1.3e-13, "cross_section_cm²": {"150 K": 1.1e-20, "450 K": 4.1e-20}, "its_activation_energy_near_300_K_eV": 0.04}}, "hole_capture": {"reaction": "S_O–Y_Hf(+2) + h⁺ → S_O–Y_Hf(+3)", "centre": "repulsive", "energy_released_eV": {"HSE06": 2.28, "DD-r²SCAN": 2.62, "HISS": 2.9, "r²SCAN": 1.31}, "barrier_on_the_curves_eV": {"HSE06": 0.02, "DD-r²SCAN": 0.0, "HISS": 0.0}, "Marcus's_barrier_eV": {"HSE06": 0.0, "DD-r²SCAN": 0.02, "HISS": 0.03, "r²SCAN": 0.05}, "emitted_light_eV": {"DD-r²SCAN": 0.05}, "absorbed_light_that_frees_the_carrier_eV": {"HSE06": 4.04, "DD-r²SCAN": 4.47, "HISS": 4.74, "r²SCAN": 3.13}, "doubts_on_the_cross_section": "A point charge overstates the repulsion of so heavy or weakly screened a carrier.", "direct_multiphonon_cross_section_at_300_K_cm²": {"HSE06": 9e-20, "DD-r²SCAN": 1.4e-19, "HISS": 1.6e-19, "r²SCAN": 4.8e-22}, "its_range_among_the_hybrids_in_decades": 0.2, "in_HSE06": {"coupling_eV_per_u½Å": 0.011, "coupling_taken_at": "S_O–Y_Hf(+3)", "Sommerfeld_factor_at_300_K": 6.9e-06, "coefficient_at_300_K_cm³_per_s": 5.9e-13, "cross_section_cm²": {"150 K": 2.7e-21, "450 K": 4.4e-19}, "its_activation_energy_near_300_K_eV": 0.11}}, "agreement_between_methods": {"the_level_lies": {"in the gap's lower half": "HSE06, DD-r²SCAN, HISS and r²SCAN"}, "the_lower_barrier_on_the_curves_is": {"the hole's": "HSE06, DD-r²SCAN, HISS and r²SCAN"}, "the_electron's_capture_is": {"inverted": "HSE06, DD-r²SCAN, HISS and r²SCAN"}, "the_hole's_capture_is": {"not inverted": "HSE06 and r²SCAN", "inverted": "DD-r²SCAN and HISS"}, "range_of_λ_among_the_hybrids_as_percent_of_its_mean": 11}, "atoms_in_HSE06": {"orbital_that_takes_the_carrier": "By Löwdin's projections at x = 0.4 and one k-point, which can make like atoms differ, it has 39% on S1 (mostly p), 22% on O1 (mostly p), 6% on Hf2 (mostly d) and 5% on O3 (mostly p), and 1% on the half of the atoms that is furthest from the defect.", "bonds_and_near_distances_that_change_most_Å_from_+3_to_+2": ["O1–S1 1.619 → 2.595", "Hf2–S1 3.462 → 2.905", "Hf5–S1 3.391 → 3.801", "Hf3–O1 2.362 → 2.117", "Hf4–S1 3.030 → 3.236", "S1–Y1 3.087 → 2.887"], "columns": "atom | place at x = 0, in Å from the defect's middle | move to x = 1, in Å | moments at x = 0 and 1, in μB | Bader charges likewise", "nearest_atoms": ["S1 | 0.62 1.42 0.10 | 0.08 -0.47 0.27 | 0.00 0.41 | 1.06 0.31", "Y1 | -0.71 -1.12 -1.04 | -0.03 -0.01 0.02 | 0.00 0.02 | 2.25 2.24", "O1 | 0.84 2.90 -0.53 | 0.32 0.36 -0.21 | 0.00 0.05 | -1.31 -1.33", "O2 | 0.56 0.72 -1.44 | 0.01 -0.06 0.16 | 0.00 0.14 | -1.31 -1.26", "O3 | 0.56 2.38 1.90 | -0.01 -0.10 -0.02 | 0.00 0.20 | -1.28 -1.20", "O4 | -1.40 -2.52 -2.46 | 0.00 -0.01 0.00 | 0.00 0.00 | -1.40 -1.40", "O5 | 1.21 -1.96 -0.54 | -0.01 -0.03 -0.02 | 0.00 0.01 | -1.38 -1.38", "O6 | -1.79 -2.55 0.27 | -0.01 -0.02 0.01 | 0.00 0.00 | -1.41 -1.41", "O7 | -2.14 0.19 0.16 | -0.06 -0.01 -0.01 | 0.00 0.00 | -1.43 -1.42", "O8 | -1.75 0.15 -2.63 | 0.01 -0.01 0.01 | 0.00 0.00 | -1.41 -1.42", "Hf1 | -1.34 1.35 1.76 | -0.04 -0.03 -0.01 | 0.00 0.02 | 2.69 2.67", "Hf2 | 2.10 -1.49 1.23 | -0.05 0.02 -0.01 | 0.00 0.04 | 2.71 2.70", "O9 | -0.25 0.39 3.24 | -0.04 0.03 0.07 | 0.00 0.01 | -1.37 -1.37", "Hf3 | 2.56 1.59 -1.49 | -0.10 0.13 0.09 | 0.00 0.01 | 2.71 2.73", "Hf4 | 1.87 3.92 1.27 | -0.01 -0.05 -0.09 | 0.00 0.01 | 2.78 2.78", "Hf5 | -0.79 4.32 -0.95 | 0.16 -0.06 -0.01 | 0.00 0.00 | 2.76 2.78"]}, "curves_in_HSE06": {"columns": "x | Q in u½Å | the cell's energy in eV above its own minimum, of S_O–Y_Hf(+3) | of S_O–Y_Hf(+2). Brackets mark a point that the curve leaves out, as one charge's electrons are changing their state there or before it, and a dash one that wasn't obtained.", "points": ["-0.34 | -1.98 | 2.671 | 4.929", "-0.27 | -1.58 | 1.453 | 3.604", "-0.19 | -1.13 | 0.622 | 2.627", "-0.14 | -0.86 | 0.325 | 2.227", "0.00 | 0.00 | 0.000 | 1.470", "0.40 | 2.37 | 0.918 | 0.474", "0.60 | 3.55 | 1.472 | 0.213", "0.80 | 4.73 | 1.890 | 0.062", "1.00 | 5.92 | 2.205 | 0.000", "1.32 | 7.79 | 2.727 | 0.221", "1.51 | 8.95 | 3.208 | 0.616", "1.76 | 10.39 | 4.086 | 1.418", "2.00 | 11.82 | (5.363) | 2.633"]}, "host_crystal": {"primitive_cell_Å": ["5.1136 0.0000 -0.0068", "0.0000 5.1816 0.0000", "-0.8647 0.0000 5.2237"], "supercell_matrix": [[-1, 2, -1], [1, 2, 1], [2, -1, -1]], "nearest_image_Å": 12.4, "means_over_directions_in_r²SCAN": {"optical_permittivity": 4.55, "static_permittivity": 17.6, "mean_longitudinal_optical_phonon_meV": 83}, "masses_of_one_band_and_valley_in_HSE06": {"electron": {"density_of_states": 1.6, "harmonic_mean": 1.3}, "hole": {"density_of_states": 3.1, "harmonic_mean": 2.7}}}, "notes_on_the_results": {"notes_with_values_in_HSE06_unless_they_name_another_method": ["In S_O–Y_Hf(+3), S has left its site.", "This S_O–Y_Hf(+2) lies 0.12 eV above the lowest that was found at that charge, and so is metastable. The level between the two charges' lowest states is at 2.17 eV from the valence band's edge.", "In S_O–Y_Hf(+2), S has left its site.", "S_O–Y_Hf(+2) is never the lowest charge (a negative U), by at least 0.47 eV: +3 and +1 are equal at 1.70 eV from the valence band's edge.", "In HSE06, DD-r²SCAN and HISS the carrier moves to other atoms on the way to the conduction band, and the curves follow it. Its first orbital might give a lower barrier.", "In DD-r²SCAN the bound on the electron's barrier holds only on this straight line. Two parabolas with the mean relaxation energy would cross at under half that height, so a bent path may be far lower.", "In HISS an atom moves by over 0.6 Å, so one straight vibration describes the change only roughly."]}, "run_times": ["HSE06 relaxation and search for lower electronic states in our DFT code, 4 runs (144 atoms): 31 to 49 s each on one H100.", "HSE06 in our DFT code: both charges' relaxations, the points of both curves, and the searches for lower electronic states (144 atoms): 282 s on one H100.", "HSE06 relaxation of the perfect supercell, and band edges in the primitive cell, in our DFT code (144 atoms): 19 s on one H200.", "HSE06 electron–phonon couplings with the band edges in our DFT code (144 atoms): 159 s on one H100.", "DD-r²SCAN in our DFT code: both charges' relaxations, the points of both curves, and the searches for lower electronic states (144 atoms): 370 s on one H100.", "DD-r²SCAN relaxation of the perfect supercell, and band edges in the primitive cell, in our DFT code (144 atoms): 17 s on one H200.", "HISS in our DFT code: both charges' relaxations, the points of both curves, and the searches for lower electronic states (144 atoms): 475 s on one H100.", "HISS relaxation of the perfect supercell, and band edges in the primitive cell, in our DFT code (144 atoms): 49 s on one H200.", "r²SCAN in our DFT code: both charges' relaxations, the points of both curves, and the searches for lower electronic states (144 atoms): 1,872 s on 32 vCPUs (AMD EPYC 9755).", "r²SCAN relaxation of the perfect supercell, and band edges in the primitive cell, in our DFT code (144 atoms): 20 s on 32 vCPUs (AMD EPYC)."]}